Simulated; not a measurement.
{"formula": "Rb3CaV2O8", "space_group": "C2/m", "property": "magnetic ground state among collinear orders", "method": {"name": "r²SCAN", "program": "dft", "known_error": "On insulators without a U in our tests, it told rightly whether a magnet has a net moment or is an antiferromagnet in 124 of 135, missed measured ordered moments by 0.4 μB on average, and gave an order to 9 of 22 that really have none. Its competing phases and elements may have used any of our builds. Put on one zero, their energies agreed within 0.13 meV per atom in nine of ten, but about one magnetic run in fifty ended in another state."}, "notes": ["The moments are spins alone, and a site's is that within a sphere whose radius is about 0.4 of its atom's shortest bond.", "A label such as O2 counts that element's sites, in the structure's order.", "Where the moments lie on non-metals, the gap in r²SCAN can be far narrower than a hybrid functional's."], "caution": "Some of these results are doubtful; see the notes after them.", "values": {"magnetic_order": "antiferromagnetic", "kind_of_order_is_decided_in_this_method": false, "net_moment_μB_per_formula_unit": 0.0, "site_moments_μB": {"V": [0.03, -0.03], "O2": [0.39, -0.39], "O1": [0.06, -0.06]}, "list_of_orders_from_another_structure_or_filling": [{"order": "parallel spins (0.2 μB on O)", "energy_meV_per_magnetic_atom": 0}, {"order": "spins opposed in 1/3 of the O–O pairs at 3.52 Å, 2/3 at 6.98 Å and all at 7.86 Å (0.2 μB on O)", "energy_meV_per_magnetic_atom": 9.2}, {"order": "spins opposed in 1/3 of the O–O pairs at 3.52 Å, all at 6.98 Å and none at 7.86 Å (0.2 μB on O)", "energy_meV_per_magnetic_atom": 10.8}, {"order": "spins opposed in 1/3 of the O–O pairs at 3.52 Å, all at 6.98 Å and all at 7.86 Å (0.2 μB on O)", "energy_meV_per_magnetic_atom": 11.0}, {"order": "the ground state's order (spins opposed in 2/3 of the O–O pairs at 3.52 Å, none at 6.98 Å and all at 7.86 Å)", "energy_meV_per_magnetic_atom": 11.9}, {"order": "spins opposed in all of the O–O pairs at 3.52 Å, all at 6.98 Å and all at 7.86 Å (0.2 μB on O)", "energy_meV_per_magnetic_atom": 18.1}]}, "structure": {"cell": {"a": 10.422, "b": 6.006, "c": 7.77, "beta": 97.32}, "sites": [["Rb", "2a", 0, 0, 0], ["Rb", "4i", 0.3252, 0, 0.3175], ["Ca", "2c", 0, 0, 0.5], ["V", "4i", 0.3528, 0, 0.7579], ["O", "4i", 0.1892, 0, 0.7077], ["O", "4i", 0.3887, 0, 0.9837], ["O", "8j", 0.0858, 0.2683, 0.3287]], "relaxed_in": "r²SCAN", "starting_structure": "a calculated one from the Alexandria database"}, "ground_state": {"method": "r²SCAN", "program": "dft", "energy_above_hull_meV_per_atom": 42}, "notes_on_the_results": {"notes": ["By their coarse meshes of k-points, the list's energies can be several meV off.", "The runs in the list of orders had another structure, spin state or filling of the orbitals than the ground state, so their energies don't measure the coupling of its spins.", "The crystal's relaxation began in space group P-3m1 with 14 atoms in the primitive cell, and didn't keep that symmetry.", "The magnetic order is undecided, since the lowest states are too close to rank with confidence. One of them has a net moment of 1.0 μB per formula unit, and the values are for another. Spins are parallel out to 2.30 Å, and opposed in all of the O2–O2 pairs at 4.20 Å and in 2/3 at 6.01 Å.", "This is the lowest state found from ten collinear starts. The list's distances and energies, per magnetic atom, are from rougher runs with fewer k-points, on the structure to which parallel spins first relaxed. With the two compared states relaxed and with the full k-points, this state lies 0.2 meV per magnetic atom below parallel spins. The gap depends on the order: in r²SCAN and on the same k-points, another state, with a net moment of 1.0 μB per formula unit, has a gap that is 0.16 eV narrower. The list leaves out further states, from +11.0 up. The atoms that count as magnetic here are 1/4 of the O.", "This order ends lower than in the list, after a relaxation that strains the crystal by up to 7.5% and shifts atoms by up to 0.59 Å.", "Parallel spins gain 111 meV per magnetic atom by a distortion that changes the crystal's symmetry, to which an opposed order led, and the comparison allows for that."]}}